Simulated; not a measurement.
{"formula": "PbYInCl6", "space_group": "P-31c", "property": "refractive index and optical absorption", "method": {"name": "r²SCAN+rVV10 by independent particles, moved to HSE06's gap, without excitons, local fields, phonons or spin–orbit coupling", "program": "dft", "known_error": "In our tests on 54 crystals with direct gaps over 1.2 eV, it missed the refractive index measured below the gap by 3% on average, while Abbe numbers were about a quarter too high, and absorption near the edge was often only half the measured."}, "notes": ["If p, d or f levels of Pb form a band edge, spin–orbit coupling mixes them, which can shrink the spread between polarisations.", "The onsets share the error of HSE06's gap. In our tests on ten halides of Tl or Pb, HSE06 without spin–orbit coupling missed the measured gap by 0.3 eV on average, either way.", "In our tests on five halides of Tl or Pb, HSE06's gap with the coupling was 0.4 to 1.0 eV narrower than the measured one.", "The remaining notes are on the crystal's structure and ground state.", "The gap of a halide in r²SCAN+rVV10 is typically 25 to 35% too narrow, by our tests.", "With spin–orbit coupling a gap in r²SCAN+rVV10 is usually too narrow, so it needn't be nearer the real one than the gap without."], "caution": "Some of these results are doubtful; see the notes after them.", "values": {"refractive_index_at_long_wavelengths": 1.9, "electronic_permittivity": 3.63, "refractive_index_at_589_nm": 1.97, "refractive_index_at_589_nm_by_polarisation": {"across c": 1.98, "along c": 1.93}, "birefringence_at_long_wavelengths": 0.049, "birefringence_at_589_nm": 0.052, "abbe_number": 20, "onset_of_direct_absorption_at_1_per_μm_eV": 4.34, "onset_above_band_gap_eV": 0.03, "onset_of_direct_absorption_at_10_per_μm_eV": 4.53, "direct_absorption_at_589_nm_per_μm": 0, "efficiency_of_an_ideal_solar_cell_0.5_μm_thick_by_direct_absorption_percent": 0.0}, "structure": {"cell": {"a": 7.281, "c": 12.566}, "sites": [["Pb", "2c", "1/3", "2/3", 0.25], ["Y", "2d", "2/3", "1/3", 0.25], ["In", "2b", 0, 0, 0], ["Cl", "12i", 0.0253, 0.3807, 0.6294]], "relaxed_in": "r²SCAN+rVV10", "starting_structure": "a calculated one from the Alexandria database"}, "ground_state": {"method": "r²SCAN+rVV10", "program": "dft", "energy_above_hull_meV_per_atom": 55, "magnetic_order": "none"}, "notes_on_the_results": {"notes": ["Every transition is moved up by 0.56 eV, which makes the least direct gap 4.32 eV, as in HSE06. That is also its band gap.", "The transition across r²SCAN+rVV10's least direct gap, at Γ, is allowed: its Kane energy 2|p|²/m is 1.11 eV, as a mean over polarisations (0.00 across c and 3.3 along c). That is summed over the 2 transitions within about 0.03 eV of the lowest.", "Some polarisation reaches 1 per μm at 4.32 eV, and at 4.48 eV all of them do, a spread of 0.16 eV. By axis, it is first reached at 4.48 eV across c and 4.32 eV along c.", "Up to 11 eV, the mean ε₂, smoothed by 0.1 eV, has peaks of 4.5 at 4.8 eV, 5.6 at 5.9 eV, 6.3 at 6.9 eV and 2.6 at 9.6 eV.", "Spin–orbit coupling, which is left out, narrows the least direct gap by 0.68 eV, and may move the onsets by as much."]}, "run_times": {"this_property": ["HSE06 single point with band energies (18 atoms, 12 k-points, bands at 5 k-points): 30 s on 16 vCPUs (AMD EPYC).", "r²SCAN+rVV10 single point with independent-particle optics (18 atoms, 48 k-points, 190 bands, k·p interpolation between the k-points): 2.2 min on 4 vCPUs (Intel Xeon).", "r²SCAN+rVV10 single point with independent-particle optics (18 atoms, 48 k-points, 1 k-point for the optics, 58 empty bands): 61 s on 4 vCPUs (Intel Xeon).", "Together these used 21 vCPU-minutes."]}}